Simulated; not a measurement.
{"formula": "BaMn2C2", "space_group": "I4/mmm", "property": "relaxed structure and formation energy", "method": {"name": "r²SCAN", "program": "dft", "known_error": "On magnetic metals in our tests, it missed measured formation enthalpies by 0.08 eV per atom and volumes by 2% on average. Its competing phases and elements may have used any of our builds. Put on one zero, their energies agreed within 0.13 meV per atom in nine of ten, but about one magnetic run in fifty ended in another state."}, "notes": ["A learned potential took the relaxation's first steps, and DFT finished it. No distortion of lower symmetry was looked for, except any that an order of spins or orbitals brings, so the crystal may be unstable against one.", "The hull is built from a list of measured and predicted phases of these elements, in the same method. Most of those were relaxed by a learned potential and then loosely by DFT, which in a few left the potential's cell as it was.", "In our tests the cohesive energies of 22 transition metals missed by 0.4 eV per atom on average, and a compound carries its elements' errors in proportion.", "The states at the Fermi level are averaged over about 0.1 eV.", "Our list of phases has no other structure of this formula, so none was compared.", "r²SCAN can give a metal moments that are too large, or that the real one lacks, and can choose the wrong order."], "values": {"formation_energy_eV_per_atom": -0.063, "energy_above_hull_meV_per_atom": 43, "cohesive_energy_eV_per_atom": 4.81, "band_gap_eV": 0.0, "states_at_fermi_level_per_eV_per_atom": 0.22, "unenhanced_sommerfeld_coefficient_mJ_per_K2_per_mol_of_atoms": 0.52, "density_g_per_cm3": 5.89, "volume_Å3_per_atom": 15.28, "magnetic_order": "antiferromagnetic", "kind_of_order_is_decided_in_this_method": true, "net_moment_μB_per_formula_unit": 0.0, "dimensions_of_bonding": 3, "is_polar": false, "nearest_neighbours_Å": {"Mn–C": 2.0, "Ba–C": 3.31}, "neighbours": {"Ba": "8 C at 3.31 Å and 8 Mn at 3.36 Å [2 more C at 3.57 Å]", "Mn": "4 C at 2.00 Å, 4 Mn at 2.61 Å and 4 Ba at 3.36 Å", "C": "4 Mn at 2.00 Å and 4 Ba at 3.31 Å"}, "shortest_distances_of_other_pairs_Å": {"Ba–Ba": 3.69}, "lowest_mixture_of_other_formulas": [{"formula": "Ba2C3", "space_group": "C2/m", "share_of_atoms": 0.5, "formation_energy_eV_per_atom": -0.136, "structure_is_from": "our own calculations"}, {"formula": "Mn4C", "space_group": "Pm-3m", "share_of_atoms": 0.5, "formation_energy_eV_per_atom": -0.076, "structure_is_from": "our own calculations"}], "energy_above_that_mixture_meV_per_atom": 43}, "structure": {"cell": {"a": 3.693, "c": 11.207}, "sites": [["Ba", "2a", 0, 0, 0], ["Mn", "4d", 0, 0.5, 0.25], ["C", "4e", 0, 0, 0.3189]], "relaxed_in": "r²SCAN", "before_relaxation": {"source": "a guess, made by putting other elements into a structure that a learned potential had relaxed, and scaling its cell", "space_group": "I4/mmm", "cell": {"a": 3.652, "c": 11.674}, "sites": [["Ba", "2a", 0, 0, 0], ["Mn", "4d", 0, 0.5, 0.25], ["C", "4e", 0, 0, 0.3146]]}}, "notes_on_the_results": {"notes": ["Through its 8 C, Ba shares faces with 4 Ba, edges with 4 Ba and 8 Mn, and corners with 16 Mn. Through its 4 C, Mn shares edges with 4 Ba and 4 Mn, and corners with 8 Ba and 4 Mn (Mn–C–Mn 135°).", "The formation energy is relative to bcc Ba, antiferromagnetic δ-Mn (lower in r²SCAN than its usual form) and graphite.", "Its electrons could fill whole bands, but these overlap the next by at least 0.93 eV."]}, "run_times": {"relaxation_and_ground_state": ["The learned potential PET-OMat, first guess at the structure, which DFT may not use (5 atoms): 8 s on 4 vCPUs (AMD EPYC).", "r²SCAN single point, 24 runs: from 5 s (5 atoms, 147 k-points, spin-polarised) to 22 s (5 atoms, 1,200 k-points, spin-polarised) on 4 vCPUs (AMD EPYC), summing to 5.0 min.", "r²SCAN single point, 5 runs (spin-polarised): from 6 s (10 atoms, 288 k-points, light settings) to 9 s (20 atoms, 144 k-points, light settings) on 16 vCPUs (AMD EPYC), summing to 38 s.", "r²SCAN relaxation, 3 runs (5 atoms, 512 k-points, spin-polarised): from 18 s (8 steps) to 32 s (7 steps) on 4 vCPUs, summing to 72 s.", "r²SCAN relaxation (10 atoms, 256 k-points, spin-polarised, 7 steps): 11 s on 16 vCPUs (AMD EPYC).", "r²SCAN single point with band energies (5 atoms, 1,200 k-points, bands at 256 k-points, spin-polarised): 13 s on 16 vCPUs (AMD EPYC).", "Together these used 42 vCPU-minutes."]}}